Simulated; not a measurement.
{"formula": "RbBr", "space_group": "Fm-3m", "property": "the elastic constants, and the bulk, shear and Young's moduli, in a hybrid", "method": {"name": "small strains in a hybrid, starting from the crystal as relaxed in PBE0", "program": "dft", "run_in": "PBE0", "as_run": ["The DFT code strained the relaxed crystal in PBE0. Its stresses are corrected for a coarse k-mesh by runs of r²SCAN."], "in_general": "The crystal is strained slightly along each independent direction, in the hybrid that relaxed it and its own magnetic order. Each cell's atoms are relaxed on a coarse k-mesh, and r²SCAN's change of stress on a fine one corrects for that, except in a magnetic or correlated insulator, or where a strain nearly closes r²SCAN's gap. The moduli are Hill's means at 0 K. The DFT code relaxes the crystal and each strained cell's atoms, and gives the stresses. Our own scripts combine them and fit the constants."}, "notes": ["The DFT code strained the relaxed crystal in PBE0. Its stresses are corrected for a coarse k-mesh by runs of r²SCAN."], "structure": {"cell": {"a": 6.97}, "sites": [["Rb", "4a", 0, 0, 0], ["Br", "4b", 0.5, 0.5, 0.5]], "relaxed_in": "PBE0", "starting_structure": "a measured one from the Crystallography Open Database"}, "values": {"bulk_modulus_in_GPa": 13, "shear_modulus_in_GPa": 7, "Young's_modulus_in_GPa": 17}, "notes_on_the_results": {"notes": ["Elastic constants in GPa (atoms relaxed under strains of about 1%): C₁₁ = 29.2, C₁₂ = 4.3, C₄₄ = 4.3.", "A polycrystal, by Hill's mean: bulk modulus 12.6 GPa, shear modulus 6.7 GPa, Young's modulus 17.0 GPa, Poisson's ratio 0.28.", "Held at the hybrid's lattice and not its own, and with its atoms relaxed, r²SCAN gives a bulk modulus of 12.7 GPa and a shear modulus of 6.8 GPa."]}, "run_times": {"this_calculation": ["r²SCAN relaxation in a fixed cell for the elastic constants, 3 runs (2 atoms, 6×6×6 k-mesh, 1 step): 2 to 4 s each on 4 vCPUs (AMD EPYC), summing to 9 s.", "PBE0 relaxation in a fixed cell for the elastic constants, 2 runs (2 atoms, 4×4×4 k-mesh, 1 step): 9 to 10 s each on 16 vCPUs (AMD EPYC).", "r²SCAN single point for the elastic constants, 4 runs (2 atoms): from 1 s (4×4×4 k-mesh) to 4 s (6×6×6 k-mesh) on 4 vCPUs (AMD EPYC), summing to 7 s.", "Together these used 6.1 vCPU-minutes."]}}